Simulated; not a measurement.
{"formula": "MgZnS2", "space_group": "P-4m2", "property": "point defect", "of": {"defect": "Li on Mg's site"}, "method": {"name": "HSE06 supercell at one k-point, with the atoms held where r²SCAN left them after a search in PBEsol, and corrected for its size", "program": "VASP 6.6.1, with our DFT code for the band gap and the permittivities, and pydefect 0.10.1 for the correction", "known_error": "Only two deep acceptors' levels were checked, which were 0.06 and 0.13 eV deeper than measured; it binds localised holes less deeply than our study in r²SCAN, by up to 2 eV in the widest gaps."}, "notes": ["Charges from +3 to −1 were calculated, in a supercell of 48 atoms whose images lie 10.3 Å apart. There, at one mean-value k-point, away from Γ, VASP relaxed 16 defect structures with PBEsol, and then, with r²SCAN, the best at each charge that the defect held. A relaxation stops, often at its first step in the second functional, once it is predicted to gain under 4 meV more in the first or 8 meV in the second, and that gain is counted. One that runs out of steps may have up to 50 meV left. The size correction (after Kumagai and Oba) uses a static permittivity of 7.2 to 7.5 by axis.", "This Li has no valence electron left to give once the defect's charge is −1, so at +1 the further holes are on the host's atoms. Only the nearest neighbours are listed, so longer bonds may be left out.", "The remaining notes are on the crystal's structure and ground state.", "The gap in r²SCAN is typically 20 to 30% too narrow, by our tests."], "caution": "Some of these results are doubtful; see the notes after them.", "values": {"host_band_gap_eV": 3.81, "stable_charges": null, "transition_levels": [{"charges": "+1/-1", "above_valence_band_eV": null, "below_conduction_band_eV": null}]}, "structure": {"cell": {"a": 3.901, "c": 5.545}, "sites": [["Mg", "1a", 0, 0, 0], ["Zn", "1c", 0.5, 0.5, 0.5], ["S", "2g", 0, 0.5, 0.2626]], "relaxed_in": "r²SCAN", "starting_structure": "a calculated one from the Materials Project"}, "ground_state": {"method": "r²SCAN", "program": "our DFT code", "energy_above_hull_meV_per_atom": 31, "magnetic_order": "none"}, "notes_on_the_results": {"notes": ["VASP then ran HSE06 on three of the defect's structures and on the perfect cell, with the atoms held. Those are the states that were stable in r²SCAN or might become so, and the hybrid hasn't tested any other charge. The valence-band top is the perfect cell's highest level, moved by r²SCAN's step from its k-point to the true top, and the gap of 3.8 eV is HSE06's by our DFT code.", "As the Fermi level rises through the gap, the defect's charge seems to go from +1 to −1. (+1/−1) isn't settled: at a charge of 0, the study in r²SCAN, with self-interaction taken out, traps its hole, and the hybrid binds it less than that study does, and by under 0.6 eV if at all, on a structure from that study. Whatever that state's energy, the charges +1 and −1 cross 0.57 eV above the valence-band top and 3.24 eV below the conduction-band bottom, so the acceptor level is at least that deep. The charge of +1 may not be stable at all, since the state at a charge of 0 may lie lower.", "Counting from the valence-band top, the study from r²SCAN's energies, in the same gap, has (+1/0) unsettled at 0.06 eV; (0/−1) at 0.89 eV. That study's energy at a charge of 0 isn't plain r²SCAN's, whose self-interaction tends to spread a carrier. The trapped hole's energy is taken from its orbital, as calculated in the same structure without that carrier.", "At a charge of −1, it has 4 S at 2.40 Å, where Mg had 4 S at 2.43 Å. At a charge of +1, it has 4 S at 2.28 to 2.43 Å, where Mg had 4 S at 2.43 Å, and lies 0.4 Å off the site, and 2 S atoms have moved 0.9 Å off their sites, and two S have formed a bond of 2.13 Å.", "With self-interaction taken out, the study in r²SCAN traps a hole 0.89 eV from the valence-band top, at a charge of 0. Methods can differ by half an eV or more on such a carrier, even on one structure.", "These further numbers aren't settled. A state at a charge of 0 isn't counted, since a carrier is bound less than in r²SCAN with its self-interaction taken out. If it is counted, then by HSE06's own states, at +1, 0 and −1, the metastable (0/−1) lies 0.44 eV above the valence-band top.", "HSE06 often makes so wide a gap too narrow, by a few tenths of an eV or, in the widest, by over 2 eV, so levels may lie further from one edge or both than is given, and one just inside the true gap may be missed."]}, "run_times": {"this_property": ["Our DFT code, r²SCAN single point (4 atoms, 96 k-points): 4 s on 4 vCPUs (AMD EPYC).", "Our DFT code, HSE06 single point (4 atoms, 64 k-points): 4 s on 16 vCPUs (AMD EPYC).", "Our DFT code, r²SCAN single point with band energies (4 atoms, 216 k-points, bands at 4 k-points): 5 s on 4 vCPUs (Intel Xeon 6975P-C).", "Our DFT code, r²SCAN DFPT Γ-point phonons, permittivity and Born charges with their ground state (4 atoms, 96 k-points, further k-points of its own for the field's response): 24 s on 4 vCPUs (Intel Xeon 6975P-C).", "pydefect, finite-size charge corrections, 25 runs: 2 to 3 s each on 4 vCPUs, summing to 54 s.", "Its runs, timed or not, include those on the perfect crystal, and the semilocal search for the defect's structures."]}}